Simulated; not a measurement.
{"formula": "Ga2TeSe2", "space_group": "I4_1md", "property": "point defect", "of": {"defect": "N on Se's site"}, "method": {"name": "HSE06 supercell at one k-point, with the atoms held where r²SCAN+rVV10 left them after a search in PBEsol, and corrected for its size", "program": "VASP 6.6.1, with our DFT code for the band gap and the permittivities, and pydefect 0.10.1 for the correction", "known_error": "Only two deep acceptors' levels were checked, which were 0.06 and 0.13 eV deeper than measured; it binds localised holes less deeply than our study in r²SCAN, by up to 2 eV in the widest gaps."}, "notes": ["Charges from +1 to −1 were calculated, in a supercell of 50 atoms whose images lie 10.7 Å apart. There, at one mean-value k-point, away from Γ, VASP relaxed eight defect structures with PBEsol, and then, with r²SCAN+rVV10, the best at each charge that the defect held. A relaxation stops, often at its first step in the second functional, once it is predicted to gain under 4 meV more in the first or 8 meV in the second, and that gain is counted. One that runs out of steps may have up to 50 meV left. The size correction (after Kumagai and Oba) uses a static permittivity of 7.8 to 9.5 by axis.", "Only the nearest neighbours are listed, so longer bonds may be left out.", "The remaining notes are on the crystal's structure and ground state.", "The gap in r²SCAN+rVV10 is typically 20 to 30% too narrow, by our tests.", "With spin–orbit coupling a gap in r²SCAN+rVV10 is usually too narrow, so it needn't be nearer the real one than the gap without."], "caution": "Some of these results are doubtful; see the notes after them.", "values": {"host_band_gap_eV": 2.52, "stable_charges": [0, -1], "further_charges_may_be_stable": true, "transition_levels": [{"charges": "0/-1", "above_valence_band_eV": 0.54, "below_conduction_band_eV": 1.98}]}, "structure": {"cell": {"a": 7.279, "c": 10.672}, "sites": [["Ga", "8b", 0, 0.2252, 0], ["Te", "4a", 0, 0, 0.5994], ["Se", "8b", 0, 0.2497, 0.2256]], "relaxed_in": "r²SCAN+rVV10", "starting_structure": "a calculated one from the Materials Project"}, "ground_state": {"method": "r²SCAN+rVV10", "program": "our DFT code", "energy_above_hull_meV_per_atom": 0, "magnetic_order": "none"}, "notes_on_the_results": {"notes": ["VASP then ran HSE06 on three of the defect's structures and on the perfect cell, with the atoms held. Those are the states that were stable in r²SCAN or might become so, and the hybrid hasn't tested any other charge. The valence-band top is the perfect cell's highest level, moved by r²SCAN's step from its k-point to the true top, and the gap of 2.5 eV is HSE06's by our DFT code. These values leave out spin–orbit coupling, which narrows the ground state's gap by 0.17 eV.", "As the Fermi level rises through the gap, the defect's charge goes from 0 to −1. (0/−1) lies 0.54 eV above the valence-band top and 1.98 eV below the conduction-band bottom. No positive state was found to be stable in the gap (but no starting structure put a second hole into the first one's distortion).", "Counting from the valence-band top, the study from r²SCAN+rVV10's energies, in the same gap, has (0/−1) at 0.69 eV. That study's energy at a charge of 0 isn't plain r²SCAN's, whose self-interaction tends to spread a carrier. The trapped hole's energy is taken from its orbital, as calculated in the same structure without that carrier.", "At a charge of −1, it has 3 Ga at 1.88 to 1.93 Å, where Se had 3 Ga at 2.41 to 2.46 Å, and lies 0.6 Å off the site. At a charge of 0, with one unpaired electron and 62% of the atoms' spin on one N, it has 3 Ga at 1.93 to 1.96 Å, where Se had 3 Ga at 2.41 to 2.46 Å, and lies 0.8 Å off the site.", "With self-interaction taken out, the study in r²SCAN traps a hole 0.69 eV from the valence-band top, at a charge of 0. Methods can differ by half an eV or more on such a carrier, even on one structure.", "At a charge of +1 at least one starting structure didn't settle, or rearranged the whole cell, and is left out.", "HSE06 often makes so wide a gap too narrow, by a few tenths of an eV or, in the widest, by over 2 eV, so levels may lie further from one edge or both than is given, and one just inside the true gap may be missed."]}, "run_times": {"this_property": ["Our DFT code, r²SCAN single point, 2 runs (10 atoms): 11 s (75 k-points) and 16 s (5×5×5 k-mesh) on 4 vCPUs (Intel Xeon 6975P-C).", "Our DFT code, r²SCAN single point with band energies, 3 runs (10 atoms, 75 k-points): from 13 s (bands at 4 k-points) to 23 s (bands at 43 k-points) on 4 vCPUs, summing to 56 s.", "Our DFT code, HSE06 single point with band energies (10 atoms, 75 k-points, bands at 1 k-point): 83 s on 16 vCPUs (AMD EPYC).", "Our DFT code, r²SCAN DFPT Γ-point phonons, permittivity and Born charges with their ground state (10 atoms, 75 k-points, further k-points of its own for the field's response): 49 s on 16 vCPUs (AMD EPYC).", "pydefect, finite-size charge corrections, 16 runs: 2 to 4 s each on 4 vCPUs (AMD EPYC), summing to 47 s.", "Its runs, timed or not, include those on the perfect crystal, and the semilocal search for the defect's structures."]}}